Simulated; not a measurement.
{"series": "P on Sb's site in different crystals", "what_changes": "the host, in order of its band gap", "about": "These values are gathered from the members' own records, and the series may have further members that aren't given here. A pair of members is compared in the methods that have both. The methods disagree on it if two put it in opposite orders, each by more than any stated margin, and it's otherwise too close to tell if one is within that margin. Signs are counted likewise. A percentage is null where the mean size is within the margin. Agreement between methods doesn't show that they're right.", "quantities": [{"quantity": "the donor level, at which it stops being positive, in eV below the conduction-band bottom", "methods_and_checks": ["Each member is one guest atom in a supercell at one k-point, corrected for the cell's size, and usually by a larger cell in r²SCAN, which in narrow gaps has four. With VASP its structures were searched for in PBEsol and relaxed in r²SCAN, with rVV10 where that is named. The hybrids HSE06 and DD-RSH-CAM, in our DFT code, start mainly from those and from each other's, and r²SCAN's levels are set against HSE06's band edges, so the three aren't independent. Spin–orbit coupling is left out. Where an element has several sites, members may be on different ones. A value that isn't settled is left out, and the members' own records have further doubts. On 104 measured levels r²SCAN was 14% of the gap off on average, which passed our mark. It missed on 3d metals on a site and in Ge. On 105 measured levels HSE06 was 13% of the gap off on average, which passed our mark. It missed on 3d metals on a site, on interstitials and in Ge. On 98 measured levels DD-RSH-CAM was 16% of the gap off on average, which passed our mark. It missed on 3d metals on a site, on interstitials, in Ge, on single acceptors, on interstitial hydrogen and on 3d metals. The tests of the method as it's run here weren't blind: the calculation, and our rules for which values count, were refined after results on those cases had been seen, though nothing was fitted to them. In earlier blind tests against measurement, all three passed our mark on hydrogen and missed it on single donors, and r²SCAN passed it on 3d metals and missed it on single acceptors. A level in the gap is never negative, so the tally of signs says nothing here."], "members": [{"member": "InSb (F-43m)", "note": "None was found in each method."}, {"member": "Sb2Te3 (R-3m)", "note": "None was found in each method."}, {"member": "BiSbTe3 (P2/m)", "note": "None was found in HSE06 and DD-RSH-CAM. None is counted, though there may be one, in r²SCAN+rVV10."}, {"member": "GaSb (F-43m)", "note": "None was found in each method."}, {"member": "GaAlSb2 (P-4m2)", "note": "None was found in each method."}, {"member": "Al2SbAs (P-4m2)", "note": "None was found in each method."}, {"member": "Sb2Se3 (Pnma)", "note": "It is (+2/0) in each method.", "r²SCAN+rVV10": 1.19, "HSE06": 1.13, "DD-RSH-CAM": 1.11}, {"member": "Al4Sb3As (P-43m)", "note": "None was found in each method."}, {"member": "Al8SbAs7 (F-43m)", "note": "None was found in each method."}, {"member": "AlSb (F-43m)", "note": "None was found in each method."}, {"member": "Sb2S3 (Pnma)", "note": "It is (+2/0) in each method.", "r²SCAN+rVV10": 1.31, "HSE06": 1.33, "DD-RSH-CAM": 1.31}], "agreement": {"margin": 0.05, "all methods": {"on_each_member's_sign": {"agree": 2, "disagree": 0}, "on_each_pair's_order": {"agree": 1, "disagree": 0}}, "HSE06 against r²SCAN+rVV10": {"on_each_member's_sign": {"agree": 2, "disagree": 0}, "on_each_pair's_order": {"agree": 1, "disagree": 0}, "mean_difference": -0.02, "mean_absolute_difference_as_percent_of_the_mean_size": 3.2, "mean_absolute_difference_in_changes_between_members_as_percent_of_their_mean_size": 66.7}, "DD-RSH-CAM against r²SCAN+rVV10": {"on_each_member's_sign": {"agree": 2, "disagree": 0}, "on_each_pair's_order": {"agree": 1, "disagree": 0}, "mean_difference": -0.04, "mean_absolute_difference_as_percent_of_the_mean_size": 3.2, "mean_absolute_difference_in_changes_between_members_as_percent_of_their_mean_size": 66.7}}}, {"quantity": "the acceptor level, at which it turns negative, in eV above the valence-band top", "methods_and_checks": ["Each member is one guest atom in a supercell at one k-point, corrected for the cell's size, and usually by a larger cell in r²SCAN, which in narrow gaps has four. With VASP its structures were searched for in PBEsol and relaxed in r²SCAN, with rVV10 where that is named. The hybrids HSE06 and DD-RSH-CAM, in our DFT code, start mainly from those and from each other's, and r²SCAN's levels are set against HSE06's band edges, so the three aren't independent. Spin–orbit coupling is left out. Where an element has several sites, members may be on different ones. A value that isn't settled is left out, and the members' own records have further doubts. On 104 measured levels r²SCAN was 14% of the gap off on average, which passed our mark. It missed on 3d metals on a site and in Ge. On 105 measured levels HSE06 was 13% of the gap off on average, which passed our mark. It missed on 3d metals on a site, on interstitials and in Ge. On 98 measured levels DD-RSH-CAM was 16% of the gap off on average, which passed our mark. It missed on 3d metals on a site, on interstitials, in Ge, on single acceptors, on interstitial hydrogen and on 3d metals. The tests of the method as it's run here weren't blind: the calculation, and our rules for which values count, were refined after results on those cases had been seen, though nothing was fitted to them. In earlier blind tests against measurement, all three passed our mark on hydrogen and missed it on single donors, and r²SCAN passed it on 3d metals and missed it on single acceptors. A level in the gap is never negative, so the tally of signs says nothing here."], "members": [{"member": "InSb (F-43m)", "note": "None was found in each method."}, {"member": "Sb2Te3 (R-3m)", "note": "None was found in each method."}, {"member": "BiSbTe3 (P2/m)", "note": "None was found in HSE06 and DD-RSH-CAM. None is counted, though there may be one, in r²SCAN+rVV10."}, {"member": "GaSb (F-43m)", "note": "None was found in each method."}, {"member": "GaAlSb2 (P-4m2)", "note": "None was found in each method."}, {"member": "Al2SbAs (P-4m2)", "note": "None was found in each method."}, {"member": "Sb2Se3 (Pnma)", "note": "It is (0/−2) in each method.", "r²SCAN+rVV10": 1.21, "HSE06": 1.32, "DD-RSH-CAM": 1.28}, {"member": "Al4Sb3As (P-43m)", "note": "None was found in each method."}, {"member": "Al8SbAs7 (F-43m)", "note": "None was found in each method."}, {"member": "AlSb (F-43m)", "note": "None was found in each method."}, {"member": "Sb2S3 (Pnma)", "note": "It is (0/−2) in each method.", "r²SCAN+rVV10": 1.5, "HSE06": 1.56, "DD-RSH-CAM": 1.56}], "agreement": {"margin": 0.05, "all methods": {"on_each_member's_sign": {"agree": 2, "disagree": 0}, "on_each_pair's_order": {"agree": 1, "disagree": 0}}, "HSE06 against r²SCAN+rVV10": {"on_each_member's_sign": {"agree": 2, "disagree": 0}, "on_each_pair's_order": {"agree": 1, "disagree": 0}, "mean_difference": 0.085, "mean_absolute_difference_as_percent_of_the_mean_size": 6.3, "mean_absolute_difference_in_changes_between_members_as_percent_of_their_mean_size": 17.2}, "DD-RSH-CAM against r²SCAN+rVV10": {"on_each_member's_sign": {"agree": 2, "disagree": 0}, "on_each_pair's_order": {"agree": 1, "disagree": 0}, "mean_difference": 0.065, "mean_absolute_difference_as_percent_of_the_mean_size": 4.8, "mean_absolute_difference_in_changes_between_members_as_percent_of_their_mean_size": 3.4}}}, {"quantity": "formation energy from the elements at 0 K, with the Fermi level in mid-gap, in eV", "methods_and_checks": ["The guest comes from its element at 0 K, and any atom that it replaces returns to its own, so no compound limits their chemical potentials. The Fermi level is in the middle of HSE06's gap, and each method has its own lowest charge there. The elements have r²SCAN's structures and magnetic orders in each method, but for weak moments and moves worth under 0.05 eV, and any change that r²SCAN found in a larger supercell is added in each. Unless it's noted otherwise, the r²SCAN and rev-vdW-DF2 values are VASP's, shifted by our DFT code's difference from it on single points in r²SCAN. The HSE06 value comes from the same code and supercells as its levels, with no dispersion forces. The rev-vdW-DF2 value comes from single points in VASP on r²SCAN's structures and spins, at each charge within 0.5 eV of the lowest in r²SCAN. HSE06's and rev-vdW-DF2's formation energies haven't been checked against measurements."], "members": [{"member": "InSb (F-43m)", "r²SCAN+rVV10": -0.02, "HSE06": 0.01, "rev-vdW-DF2": -0.17}, {"member": "Sb2Te3 (R-3m)", "r²SCAN+rVV10": 0.94, "HSE06": 0.88, "rev-vdW-DF2": 0.78}, {"member": "BiSbTe3 (P2/m)", "r²SCAN+rVV10": 1.0, "HSE06": 0.92, "rev-vdW-DF2": 0.84}, {"member": "GaSb (F-43m)", "r²SCAN+rVV10": -0.19, "HSE06": -0.22, "rev-vdW-DF2": -0.38}, {"member": "GaAlSb2 (P-4m2)", "r²SCAN+rVV10": -0.4, "HSE06": -0.38, "rev-vdW-DF2": -0.57}, {"member": "Al2SbAs (P-4m2)", "r²SCAN+rVV10": -0.91, "HSE06": -0.87, "rev-vdW-DF2": -1.05}, {"member": "Sb2Se3 (Pnma)", "r²SCAN+rVV10": 0.82, "HSE06": 0.76, "rev-vdW-DF2": 0.78}, {"member": "Al4Sb3As (P-43m)", "r²SCAN+rVV10": -0.71, "HSE06": -0.66, "rev-vdW-DF2": -0.86}, {"member": "Al8SbAs7 (F-43m)", "r²SCAN": -1.31, "HSE06": -1.25, "rev-vdW-DF2": -1.42}, {"member": "AlSb (F-43m)", "r²SCAN+rVV10": -0.55, "HSE06": -0.5, "rev-vdW-DF2": -0.7}, {"member": "Sb2S3 (Pnma)", "r²SCAN+rVV10": 0.65, "HSE06": 0.57, "rev-vdW-DF2": 0.59}], "agreement": {"margin": 0.1, "all methods": {"on_each_member's_sign": {"agree": 10, "disagree": 0, "too_close_to_tell": 1}, "on_each_pair's_order": {"agree": 52, "disagree": 0, "too_close_to_tell": 3}}, "rev-vdW-DF2 against HSE06": {"on_each_member's_sign": {"agree": 10, "disagree": 0, "too_close_to_tell": 1}, "on_each_pair's_order": {"agree": 52, "disagree": 0, "too_close_to_tell": 3}, "mean_difference": -0.129, "mean_absolute_difference_as_percent_of_the_mean_size": 21.4, "mean_absolute_difference_in_changes_between_members_as_percent_of_their_mean_size": 10.1}, "r²SCAN+rVV10 against HSE06": {"on_each_member's_sign": {"agree": 9, "disagree": 0, "too_close_to_tell": 1}, "on_each_pair's_order": {"agree": 44, "disagree": 0, "too_close_to_tell": 1}, "mean_difference": 0.012, "mean_absolute_difference_as_percent_of_the_mean_size": 8.7, "mean_absolute_difference_in_changes_between_members_as_percent_of_their_mean_size": 8.0}}}]}